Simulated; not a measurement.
{"formula": "HfTi4Te8", "space_group": "C2", "property": "band gap", "method": {"name": "HSE06, without phonons or spin–orbit coupling", "program": "dft", "known_error": "In our tests HSE06 left no gap in two magnets that are measured to have one of about 1 eV or more."}, "notes": ["The calculation keeps the crystal's symmetry, so it could miss a gap that needs orbitals or charges to order, or atoms to pair.", "The remaining notes are on the crystal's structure and ground state.", "r²SCAN+rVV10 can give a metal moments that are too large, or that the real one lacks, and can choose the wrong order."], "caution": "The crystal's structure or ground state is in some doubt; see the notes after the results.", "structure": {"cell": {"a": 13.511, "b": 7.827, "c": 8.058, "beta": 124.33}, "sites": [["Hf", "2a", 0, 0, 0], ["Ti", "2b", 0, 0.5135, 0.5], ["Ti", "2b", 0, 0.9552, 0.5], ["Ti", "4c", 0.2413, 0.7147, 0.5015], ["Te", "4c", 0.0035, 0.2316, 0.2695], ["Te", "4c", 0.0086, 0.7247, 0.7718], ["Te", "4c", 0.2465, 0.4642, 0.7499], ["Te", "4c", 0.2494, 0.9704, 0.7449]], "relaxed_in": "r²SCAN+rVV10", "starting_structure": "a calculated one from the Alexandria database"}, "values": {"band_gap_eV": 0.0}, "ground_state": {"method": "r²SCAN+rVV10", "program": "dft", "energy_above_hull_meV_per_atom": 77, "band_gap_eV": 0.0, "band_gap_with_spin_orbit_eV": 0.0, "magnetic_order": "ferromagnetic", "kind_of_order_is_decided_in_this_method": false}, "notes_on_the_results": {"notes": ["It isn't counted as a half-metal in HSE06: the majority spin has a gap of 0.13 eV, but the Fermi level lies at or beyond its lower edge.", "The remaining notes are on the crystal's structure and ground state.", "The crystal's relaxation began in space group R-3m with 13 atoms in the primitive cell, and didn't keep that symmetry.", "The magnetic order is undecided, since the lowest states are too close to rank with confidence."]}, "run_times": {"this_property": ["HSE06 single point with band energies (13 atoms, 48 k-points, bands at 7 k-points, spin-polarised): 5.5 min on 16 vCPUs (Intel Xeon).", "HSE06 single point with band energies (13 atoms, 48 k-points, bands at 7 k-points, spin-polarised): 2.5 min on 32 vCPUs (Intel Xeon).", "PBEsol+U single point, 2 runs (13 atoms, 8 k-points, spin-polarised): 23 to 32 s each on 4 vCPUs (Intel Xeon).", "PBEsol+U search for the lowest filling of the orbitals (13 atoms, 8 k-points, spin-polarised, light settings): 6.7 min on 4 vCPUs (Intel Xeon).", "Together these used 3.3 vCPU-hours."]}}